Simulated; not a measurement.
{"fragment": "TiCpCl3", "formula": "TiC5H5Cl3", "covered_by": "Ti*, 24 in the cell, or 17.6 a nm²", "abbreviations": {"Cp": "cyclopentadienyl, C5H5"}, "face": "C54-TiSi₂(111)", "about": "Part of a network of reactions for the thermal atomic layer deposition of TiSi2 on itself. The slab was cut from the crystal at rev-vdW-DF2's lattice (a = 4.805, b = 8.267, c = 8.541 Å), and is 6.9 Å thick, with its lowest 42% of atoms held and Si outermost. In rev-vdW-DF2 it had the lowest surface energy of 26 endings of 9 low-index faces that aren't polar, each in its smallest cell, at chemical potentials midway between those of the film's equilibria with its two neighbouring solids. In rev-vdW-DF2's tests of this slab with Cl, CO and an adatom, a finer k-mesh than the energies' moved an energy of adsorption by up to 0.01 eV (1.1%), a wider cell (where the site was the same) by 0.006 eV (0.5%), and more held layers by 0.04 eV (3.5%), where the percentages are of those energies' mean size. The film is taken to be this form of the crystal, though it may grow in another, or be amorphous.", "method": "Plane-wave PAW DFT in our DFT code. rev-vdW-DF2 made the structures and vibrations, from starts that learned potentials proposed, and r²SCAN+rVV10, optB88-vdW and RPBE are single points on those structures. optB88-vdW is close kin to rev-vdW-DF2, so their agreement shows little. RPBE has no dispersion, so it binds large fragments too weakly, to the slab and to each other. A star marks what is adsorbed. Energies are electronic, with no zero-point energy unless they say so. PET-MAD ran with D3 dispersion. The slab is Ti24Si48, with its lowest 30 atoms held, in a cell of 1.36 nm² by 27.5 Å, with a dipole correction. Its k-mesh is 2×2 shifted for structures and 3×3 for energies, which are extrapolated from a Gaussian smearing of 0.2 eV. Each energy had a search for lower electronic states. rev-vdW-DF2's also tested for a magnet, and the other methods have spin only where it found one. In a bond or a structure the slab's atoms are marked (s) and the layer's (l), and z is from the slab's highest atom under the layer alone. Atoms count as bonded within 1.22 times the sum of their covalent radii plus 0.1 Å, and hollows of different stacking aren't told apart. Wavenumbers are with the slab held still, so by the reduced mass the stretch of a bond to one of its atoms is too low, by up to about half where that atom is much the lighter. The layer is held still too, so the stretch of a heavy atom's bond to one of its light atoms can be several times too low. The layer serves as the surface. Its atoms stay near their places in the lowest arrangement found in which all touch the slab, and none of the slab's moves by over about 1.8 Å. Each energy is taken against that layer alone. Whatever the equation names is added to the whole layer. Whether such a layer would form, or last at a process's temperature, isn't tested here.", "the_layer_alone_in_rev-vdW-DF2": {"copies_by_their_bonds": {"Ti to 2 Si": 6, "Ti to 1 Si": 6, "Ti to 4 Si and 2 Ti": 6, "Ti to 3 Si and 1 Ti": 6}, "contacts_of_bonding_length_between_copies": {"Ti–Ti": 78}, "it_rebuilds_the_face": "It moves atoms of the slab by up to about 0.9 Å."}, "known_errors": ["Against 9 binding energies of H, O and small molecules on Ru, Rh and Ir, derived from measurements, the mean absolute error was 0.33 eV (29% of the mean size) in rev-vdW-DF2, 0.49 (43%) in r²SCAN+rVV10, 0.33 (29%) in optB88-vdW and 0.29 (25%) in RPBE. In rev-vdW-DF2, all of them were too strong. RPBE's error is mostly that of NH₃ and two alkanes, which it binds too weakly or not at all. In rev-vdW-DF2, 7 differences between them of over 0.2 eV (0.61 on average) were 25% off, and 100% had the right sign. So rev-vdW-DF2 missed our pass mark (0.2 eV and 25%, with differences under 50% off and 85% right in sign). Trends between faces are barely tested. No measured case had a halogen, a precursor or a large ligand, or was on Mo or a compound.", "In all 26 whole reactions that were checked against tabulated enthalpies (of metal halides, carbonyls and RuO₄), all four methods put the way from the gaseous precursor to the film too far uphill, by a mean 1.6 to 1.9 eV a molecule (47% to 57% of the mean size). Their spread doesn't show this error, and how it's shared among the steps is unknown.", "That check is of clean faces. Among spectators only two values were checked, water's binding among O on Ru and CO's barrier to burning among O on Rh (with 0.44 of a layer, against the measured 0.5), and the mean absolute error was 0.18 eV (20% of the mean size) in rev-vdW-DF2, 0.33 (37%) in r²SCAN+rVV10, 0.18 (21%) in optB88-vdW and 0.27 (30%) in RPBE. These are too few for a pass.", "A lower arrangement may exist. A fragment that is no step's reactant has seldom had such a start.", "Of 161 random states and tops on covered faces, a search twice as long from another seed found one lower by over 0.1 eV for 29 (18%), by 1.12 eV at most, and only a higher one for 25. It found one for 1 of the 2 that had none.", "In 14 random cases with no spin in the narrower cells, VASP's r²SCAN+rVV10 gave the saddles' heights over their two ends within 0.008 eV of this program's on average (1.0% of their mean size), and 0.04 eV at worst."], "search": "The learned potential PET-MAD relaxed 112 starts, and then 96 changes to the lowest. The starts brought the free molecule down onto the layer, and as that could bond its centre to the surface, 72 more were docked. Another learned potential relaxed the lowest again, with more starts. DFT relaxed 5 of the proposed structures.", "reaction": "TiCpCl3(g) → TiCpCl3*", "its_energy_eV": {"covered": {"rev-vdW-DF2": -4.59, "r²SCAN+rVV10": -4.67, "optB88-vdW": -4.62, "RPBE": -2.64, "range": "2.03 eV, 49% of their mean size (0.08 eV without RPBE)", "signs": "agree"}, "clean": {"rev-vdW-DF2": -0.59, "r²SCAN+rVV10": -0.59, "optB88-vdW": -0.72, "RPBE": 0.36}}, "rise_from_the_clean_face_eV": {"rev-vdW-DF2": -3.99, "r²SCAN+rVV10": -4.07, "optB88-vdW": -3.9, "RPBE": -3.01, "range": "1.06 eV, 28% of their mean size (0.17 eV without RPBE)", "signs": "agree"}, "in_rev-vdW-DF2": {"bonded": "Ti to 4 Ti; C to 1 Ti (×2); Cl to 2 Ti (×2); Cl to 1 Ti", "bonded_on_the_clean_face": "no bond to the slab", "bonds_to_the_slab_Å": {"Ti1–Ti(l)": [2.78, 3.23, 3.32, 3.36], "C2–Ti(l)": [2.4], "C4–Ti(l)": [2.45], "Cl12–Ti(l)": [2.44, 2.45], "Cl13–Ti(l)": [2.44], "Cl14–Ti(l)": [2.39, 2.48]}, "own_bonds_Å": {"Ti1–C2": 2.31, "Ti1–C4": 2.38, "C2–C4": 1.44, "Ti1–C6": 2.44, "C4–C6": 1.42, "Ti1–C8": 2.42, "C6–C8": 1.41, "Ti1–C10": 2.34, "C2–C10": 1.44, "C8–C10": 1.42, "Ti1–Cl12": 2.72, "Ti1–Cl13": 2.62, "Ti1–Cl14": 2.59}, "bader_charge_e": -1.8, "bader_charges_e": {"Ti1": 1.15, "C2": -0.3, "C4": -0.28, "C6": -0.1, "C8": -0.11, "C10": -0.12, "Cl12": -0.76, "Cl13": -0.74, "Cl14": -0.75}, "work_function_eV": {"the_layer_alone": 3.52, "with_it": 3.57}, "moment_of_the_cell_μB": {"the_layer_alone": 4.54, "with_it": 0.83}, "wavenumbers_cm-1": "47 75 83 101 105 132 143 155 167 179 185 203 239 254 258 303 306 329 572 575 715 731 788 806 828 850 896 980 1006 1056 1064 1104 1253 1330 1354 1413 1421 2927 2966 3135 3157 3164", "structure_Å": "Ti1 0.00 0.00 3.96; C2 -2.05 0.52 4.89; H3 -3.06 0.27 4.50; C4 -1.36 1.77 4.78; H5 -1.69 2.69 4.26; C6 -0.25 1.73 5.66; H7 0.47 2.53 5.80; C8 -0.24 0.49 6.32; H9 0.50 0.15 7.05; C10 -1.34 -0.27 5.86; H11 -1.63 -1.25 6.21; Cl12 2.15 1.67 3.96; Cl13 2.03 -1.59 4.42; Cl14 -0.91 -2.42 3.92; Ti(l) -1.71 -1.85 1.74; Ti(l) 1.22 1.99 1.73; Ti(l) 1.09 -2.78 2.50; Ti(l) -2.14 1.09 2.56; Ti(l) 3.96 1.08 2.42"}, "notes": ["TiCpCl3* is bound differently on the clean face (no bond to the slab), so the two faces' values are of unlike states."], "doubts": ["Some of these results are doubtful; see the notes after them."], "notes_on_the_results": {"doubts": ["TiCpCl3* had the program's warning on its electronic state: changed order.", "In rev-vdW-DF2 3 of 5 starts of TiCpCl3* didn't stay as they were. The lowest of those became TiCpCl2* + Cl*, 0.69 eV below the given state, which may be short-lived.", "On PET-MAD 76 of 112 starts of TiCpCl3* broke up, so it may split as it lands. Its state is only the lowest that stayed whole."]}, "run_times": ["a search for a fragment's layers with the learned potential PET-MAD (104 atoms): 3,936 s on 16 vCPUs (AMD EPYC).", "anneals by molecular dynamics, and relaxations with a learned potential, and not DFT (96 atoms): 111 s on one shared H100.", "relaxations with a learned potential, and not DFT, 2 runs (96 to 110 atoms): 1 to 57 s each on one shared H100.", "rev-vdW-DF2 relaxation of a slab in our DFT code, 9 runs (96 to 110 atoms): 233 to 2,779 s each on 16 vCPUs (AMD EPYC, Intel Xeon).", "rev-vdW-DF2 single point on a slab in our DFT code, with a search for lower electronic states, 3 runs (96 atoms): 186 to 1,286 s each on 16 vCPUs (AMD EPYC).", "a search for a fragment's poses with the learned potential PET-MAD (110 atoms): 1,924 s on 16 vCPUs (AMD EPYC).", "r²SCAN+rVV10 single point on a slab in our DFT code, with a search for lower electronic states (96 atoms): 538 s on 16 vCPUs (AMD EPYC).", "optB88-vdW single point on a slab in our DFT code, with a search for lower electronic states (96 atoms): 367 s on 16 vCPUs (AMD EPYC).", "RPBE single point on a slab in our DFT code, with a search for lower electronic states (96 atoms): 251 s on 16 vCPUs (AMD EPYC).", "rev-vdW-DF2 single point on a slab in our DFT code, with a search for lower electronic states, 2 runs (110 atoms): 421 to 617 s each on 32 vCPUs (AMD EPYC).", "rev-vdW-DF2 force constants of an adsorbate by finite differences in our DFT code, 3 runs (110 atoms): 723 to 3,518 s each on 16 vCPUs (AMD EPYC, Intel Xeon).", "r²SCAN+rVV10 single point on a slab in our DFT code, with a search for lower electronic states (110 atoms): 722 s on 32 vCPUs (AMD EPYC).", "optB88-vdW single point on a slab in our DFT code, with a search for lower electronic states (110 atoms): 558 s on 32 vCPUs (Intel Xeon).", "RPBE single point on a slab in our DFT code, with a search for lower electronic states (110 atoms): 201 s on 32 vCPUs (AMD EPYC)."]}